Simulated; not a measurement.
{"formula": "ICl", "space_group": "P2_1/c", "property": "relaxed structure and ground state", "method": {"name": "r²SCAN+rVV10", "program": "dft", "spin_orbit_shift_from": {"band gap": "r²SCAN+rVV10+SOC", "formation energy": "r²SCAN+rVV10+SOC"}, "in_general": "The crystal is relaxed with density functional theory in a plane-wave PAW code, using r²SCAN+rVV10, with spin. That is r²SCAN, a meta-GGA functional, with the nonlocal rVV10 term for dispersion forces. DFT starts from a learned potential's guess (PET-MAD or PET-OMat) where that lies near the starting structure, and from the starting structure too where the guess goes far. A few collinear magnetic orders are tried wherever a moment survives, and the relaxation keeps the starting symmetry unless such an order lowers it. All this is at 0 K, for perfectly ordered crystals, without zero-point energy, spin–orbit coupling or a Hubbard U."}, "values": {"volume_Å3_per_atom": 33.34, "density_g_per_cm3": 4.04, "formation_energy_eV_per_atom": -0.251, "cohesive_energy_eV_per_atom": 1.63, "band_gap_eV": 1.91, "least_direct_gap_eV": 2.01, "formation_energy_with_spin_orbit_eV_per_atom": -0.257, "band_gap_with_spin_orbit_eV": 1.84, "magnetic_order": "none"}, "structure": {"cell": {"a": 11.873, "b": 4.282, "c": 11.72, "beta": 116.43}, "sites": [["I", "4e", 0.1859, 0.1255, 0.1104], ["I", "4e", 0.2933, 0.6259, 0.8667], ["Cl", "4e", 0.091, 0.1452, 0.3835], ["Cl", "4e", 0.4679, 0.6461, 0.3455]], "relaxed_in": "r²SCAN+rVV10", "starting_structure": "a measured one from the Crystallography Open Database", "before_relaxation": {"space_group": "P2_1/c", "cell": {"a": 12.357, "b": 4.38, "c": 11.9, "beta": 117.45}, "sites": [["I", "4e", 0.179, 0.134, 0.091], ["I", "4e", 0.297, 0.632, 0.861], ["Cl", "4e", 0.084, 0.152, 0.378], ["Cl", "4e", 0.462, 0.642, 0.342]]}}, "measured": ["Measured at an unlisted temperature: a = 12.357 Å, b = 4.380 Å, c = 11.900 Å and β = 117.45° (Wyckoff, Crystal Structures, volume 1, 1963; COD 9008992). The relaxed volume is 6.7% smaller. In the measured cell, the relaxed fractional coordinates put every atom within 0.21 Å of its measured place. One I atom's nearest Cl in the measured crystal lies at 2.44 Å, and in the relaxed one those two lie 2.58 Å apart. Either the calculation or the measurement may be at fault, since published coordinates are often much less sure than the cell."], "notes_on_the_results": {"notes": ["Relaxed ICl: space group P2_1/c, 16 atoms in the primitive cell, 33.34 Å³ per atom, 4.04 g/cm³", "Neighbours: I1 has 1 Cl at 2.58 Å and 1 I at 2.90 Å (Cl–I–I 179°). I2 has 2 Cl at 2.40 and 2.75 Å and 1 I at 2.90 Å. Cl1 has 2 I at 2.58 and 2.75 Å (104° apart). Cl2 has 1 I at 2.40 Å.", "The strongest bonds, judged by their lengths, form chains, and the shortest contact between those is Cl–Cl at 3.42 Å.", "DFT ends in this structure both from the starting structure and from a learned potential's guess.", "Formation energy: −0.251 eV per atom, from solid I₂ (space group Cmce) and Cl₂ molecules.", "Magnetism: no moments survive from a start with parallel spins.", "Band gap (r²SCAN+rVV10): 1.91 eV, indirect, from a point near k = (0.11, 0, 0.26) to a point near k = (0.4, 0, −0.54). At their nearest, the two edges' k-points lie 0.25 Å⁻¹ apart. The least direct gap is 2.01 eV, at a point near k = (0.26, 0, −0.5). Here k is in the reciprocal axes of the conventional cell.", "Band gap in r²SCAN+rVV10, with spin–orbit coupling: 1.84 eV, against 1.91 eV without it. With it the least direct gap is 1.91 eV.", "In r²SCAN+rVV10 the coupling lowers the formation energy by 0.006 eV per atom, to −0.257."]}, "run_times": {"this_calculation": ["r²SCAN+rVV10 single point, 2 runs (16 atoms, spin-polarised): 9 s (18 k-points) and 10 s (24 k-points) on 16 vCPUs (AMD EPYC).", "r²SCAN+rVV10 single point (16 atoms, 15 k-points): 6 s on 4 vCPUs (AMD EPYC).", "r²SCAN+rVV10 relaxation, 4 runs (16 atoms): from 8 s (84 k-points, 2 steps) to 15 s (18 k-points, 12 steps) on 16 vCPUs, summing to 48 s.", "r²SCAN+rVV10 single point with band energies, 3 runs (16 atoms, 24 k-points): from 7 s (bands at 30 k-points) to 11 s (bands at 54 k-points) on 16 vCPUs (AMD EPYC), summing to 28 s.", "r²SCAN+rVV10+SOC single point with band energies (16 atoms, 15 k-points, bands at 15 k-points): 19 s on 16 vCPUs (Intel Xeon).", "Together these used 31 vCPU-minutes."]}}